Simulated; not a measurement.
{"formula": "NaLi2NpBr8", "space_group": "P-1", "property": "orbital make-up of the electronic states", "method": {"name": "r²SCAN+U (U = 1 eV on Np), with Löwdin's projections of the states", "program": "dft", "known_error": "We haven't tested it with a U on an f shell, and without a U another choice of orbitals often changes a share by 10 to 60% of itself, and typically moves a centre by 0.1 eV, or by 0.3 for an early metal's d and 0.7 for a metal's p."}, "notes": ["The DFT code projects the states on free atoms' orbitals, made orthogonal by Löwdin's method, and our own script averages over energy, so counts and shares are approximate.", "A shell's centre is the mean energy of the middle 80% of its filled states, over all its element's atoms, and its marks are the means around their 10% and 90% points. Its count includes its share of the bonds, so a formally empty shell has one too.", "Energies are from the valence-band top, and states are counted down to −12 eV, or −17 for Np 6d and Br 4p. A shell may have gaps between its marks, so its centre is a mean and needn't be a level. Weight in a distant band can pull a mark far out, and the centre too.", "The U lowers the filled states of the shell that it acts on and raises the empty ones, so these figures depend on its size.", "In reality the 5f states of Np are much changed by spin–orbit coupling and by correlation, which are left out, so their figures are only a rough guide.", "The shares of the highest filled and the lowest empty state are means over any states that are degenerate with them. Those within 0.3 eV can differ, since a flatter band nearby can outweigh that state.", "The rest of the states lies in shells that aren't named, such as most elements' outer s, or in no orbital, as between the atoms. Most metals' empty p shells aren't projected on, so their neighbours' counts and shares take in part of that weight.", "The d shell of Np is wide enough to take in part of the neighbours' states, so its weight in the filled states can be too high.", "These states are calculated without spin–orbit coupling, which would split Br 4p.", "The remaining notes are on the crystal's structure and ground state.", "The ground state's moments on neptunium are the spins alone, without the orbital moments that spin–orbit coupling brings. The real moments on neptunium, and their order, may be quite different, or they may vanish.", "r²SCAN+U can choose the wrong magnetic order, or give one to a crystal that really has none."], "caution": "The crystal's structure or ground state is in some doubt; see the notes after the results.", "values": {"filled_shells": {"Np 6d": {"electrons_per_atom": 2.4, "centre_eV": null, "lower_mark_eV": null, "upper_mark_eV": -1.9}, "Np 5f": {"electrons_per_atom": 3.8, "centre_eV": -1.59, "lower_mark_eV": -2.3, "upper_mark_eV": -0.7}, "Br 4p": {"electrons_per_atom": 5.4, "centre_eV": -1.43, "lower_mark_eV": -2.7, "upper_mark_eV": -0.3}}, "shares_within_0.3_eV_of_the_valence_band_top_percent": {"Br 4p": 96, "Np 5f": 3, "the rest": 1}, "shares_within_0.3_eV_of_the_conduction_band_bottom_percent": {"Br 4p": 60, "Np 5f": 38, "the rest": 2}, "shares_of_the_highest_filled_state_percent": {"Br 4p": 98, "the rest": 1}, "shares_of_the_lowest_empty_state_percent": {"Br 4p": 60, "Np 5f": 38, "the rest": 2}}, "structure": {"cell": {"a": 6.687, "b": 6.99, "c": 8.594, "alpha": 74.37, "beta": 92.62, "gamma": 79.01}, "sites": [["Na", "1a", 0, 0, 0], ["Li", "2i", 0.4516, 0.3615, 0.1607], ["Np", "1b", 0, 0, 0.5], ["Br", "2i", 0.0999, 0.2524, 0.2189], ["Br", "2i", 0.1473, 0.2148, 0.6751], ["Br", "2i", 0.3677, 0.7458, 0.5414], ["Br", "2i", 0.4016, 0.7364, 0.072]], "relaxed_in": "r²SCAN+U (U = 1 eV on Np)", "starting_structure": "a calculated one from the Alexandria database"}, "ground_state": {"method": "r²SCAN+U", "program": "dft", "energy_above_hull_meV_per_atom": 105, "magnetic_order": "antiferromagnetic"}, "notes_on_the_results": {"notes": ["Part of Np 6d lies far down, among the s bands, which pull its lower mark down to −14.0 eV, and can pull its centre too, which comes out at −4.19 eV, so neither is given as a value.", "The remaining notes are on the crystal's structure and ground state.", "The electrons with a U may settle in several states, and this is the lowest that a search found in this cell."]}, "run_times": {"this_property": ["r²SCAN+U single point with density of states (24 atoms, 60 k-points, 315-point k-mesh for the density of states, spin-polarised): 4.2 min on 16 vCPUs (Intel Xeon)."]}}